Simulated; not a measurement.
{"formula": "Mo12Ge3Si", "space_group": "Pmmm", "property": "electric field gradients and quadrupole couplings", "method": {"name": "r²SCAN", "program": "dft", "known_error": "In our tests on 74 crystals, 83 quadrupole couplings of various elements lay typically 10% from the measured ones, and within 25% four times in five, though small ones can be far off."}, "notes": ["The gradients are for atoms at rest. Vzz is the tensor's principal value of largest size. A coupling is the size of eQVzz/h, for the isotope's tabulated quadrupole moment Q (Stone, IAEA, INDC(NDS)-0833, 2021). A site's number counts its element's sites in the structure's order."], "caution": "Some of these results are doubtful; see the notes after them.", "structure": {"cell": {"a": 4.921, "b": 4.923, "c": 9.843}, "sites": [["Mo", "2m", 0, 0.2503, 0], ["Mo", "2n", 0, 0.2518, 0.5], ["Mo", "2s", 0.5, 0, 0.1253], ["Mo", "2s", 0.5, 0, 0.3762], ["Mo", "4x", 0.2514, 0.5, 0.2524], ["Ge", "1f", 0.5, 0.5, 0], ["Ge", "2q", 0, 0, 0.2502], ["Si", "1h", 0.5, 0.5, 0.5]], "relaxed_in": "r²SCAN", "starting_structure": "a guess, made by putting other elements into another crystal's structure, and relaxing or resizing it with learned potentials"}, "values": {"sites": {"Mo1": {"Vzz_1e21_V_per_m2": 2.91, "asymmetry": 0.21, "isotope": "95Mo", "quadrupole_coupling_size_MHz": 1.55, "highest_NQR_line_MHz": 0.461}, "Mo2": {"Vzz_1e21_V_per_m2": 3.66, "asymmetry": 0.29, "isotope": "95Mo", "quadrupole_coupling_size_MHz": 1.95, "highest_NQR_line_MHz": 0.575}, "Mo3": {"Vzz_1e21_V_per_m2": 3.0, "asymmetry": 0.07, "isotope": "95Mo", "quadrupole_coupling_size_MHz": 1.6, "highest_NQR_line_MHz": 0.478}, "Mo4": {"Vzz_1e21_V_per_m2": 3.71, "asymmetry": 0.51, "isotope": "95Mo", "quadrupole_coupling_size_MHz": 1.97, "highest_NQR_line_MHz": 0.566}, "Mo5": {"Vzz_1e21_V_per_m2": 3.4, "asymmetry": 0.26, "isotope": "95Mo", "quadrupole_coupling_size_MHz": 1.81, "highest_NQR_line_MHz": 0.536}, "Ge1": {"Vzz_1e21_V_per_m2": 0.58, "asymmetry": 0.13, "Vzz_axis": "along c", "isotope": "73Ge", "quadrupole_coupling_size_MHz": 2.73, "highest_NQR_line_MHz": 0.455}, "Ge2": {"Vzz_1e21_V_per_m2": 0.03}, "Si": {"Vzz_1e21_V_per_m2": -0.24, "asymmetry": 0.25}}}, "ground_state": {"method": "r²SCAN", "program": "dft", "energy_above_hull_meV_per_atom": 0, "magnetic_order": "none"}, "notes_on_the_results": {"notes": ["At Ge2, a coarser mesh of k-points changes the gradient by 35%.", "By Löwdin's projections, Ge1's p orbital along the axis of Vzz holds 1.00 electrons, and the two across it 1.01 each on average; Ge2's p orbital along the axis of Vzz holds 1.01 electrons, and the two across it 1.01 each on average. These counts move charge from anions to cations, so they compare only between sites with like neighbours, and to about 0.03 electron. In our tests an imbalance of under 0.2 electron followed the gradient poorly.", "At Mo1, Mo2, Mo3, Mo4, Mo5 and Si, a coarser mesh of k-points may change the gradient by up to a quarter, or by 0.04 × 10²¹ V/m² where it is small.", "At Ge2 the asymmetry comes out as 0.10, with Vzz along b, and 73Ge's coupling and highest NQR line as 0.132 and 0.022 MHz. Only Vzz is given as a value, and it shows only that the gradient is near zero, since in a metal so small a one may be mostly the k-mesh's noise."]}, "run_times": {"this_property": ["r²SCAN single point with electric field gradients, 2 runs (16 atoms): 12 s (392 k-points) and 21 s (800 k-points) on 16 vCPUs (AMD EPYC).", "r²SCAN single point (16 atoms, 392 k-points): 18 s on 16 vCPUs (AMD EPYC).", "Together these used 14 vCPU-minutes."]}}